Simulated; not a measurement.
{"formula": "PbCd2MnCl8", "space_group": "P2/m", "property": "relaxed structure and formation energy", "method": {"name": "r²SCAN+U+rVV10 (U = 1.7 eV on Mn)", "program": "dft", "known_error": "On oxides and halides with a U in our tests, it missed measured formation enthalpies by 0.03 eV per atom and volumes by 2% on average. Its competing phases and elements may have used any of our builds. Put on one zero, their energies agreed within 0.13 meV per atom in nine of ten, but about one magnetic run in fifty ended in another state."}, "notes": ["A learned potential took the relaxation's first steps, and DFT finished it. No distortion of lower symmetry was looked for, except any that an order of spins or orbitals brings, so the crystal may be unstable against one.", "The values with spin–orbit coupling rest on a further run, with no atom moved and the spins started along c. All the others leave it out. In our tests on four compounds of Pb, formation energies lay 0.12 eV per atom below measured enthalpies on average without the coupling, and 0.03 below with it.", "The hull is built from a list of measured and predicted phases of these elements, in the same method. Most of those were relaxed by a learned potential and then loosely by DFT, which in a few left the potential's cell as it was.", "The energies of the metals with a U, and of O₂, F₂ and Cl₂, each have a shift that is fitted to measured formation enthalpies.", "A label such as Cl1 counts that element's sites, in the structure's order.", "The formation energy is relative to fcc Pb, hcp Cd, Mn's fitted energy and Cl₂'s fitted energy.", "Our list of phases has no other structure of this formula, so none was compared.", "Its gap is called direct or indirect in the zone of the magnetic cell, which is twice as large as the crystal's primitive cell and folds its bands.", "In our tests on five chlorides and bromides, the gap in r²SCAN with a U was up to 1.5 eV too narrow.", "r²SCAN+U+rVV10 can choose the wrong magnetic order, or give one to a crystal that really has none."], "structure": {"cell": {"a": 6.02, "b": 7.99, "c": 6.346, "beta": 90.67}, "sites": [["Pb", "1a", 0, 0, 0], ["Cd", "2l", 0.5, 0.2611, 0.5], ["Mn", "1b", 0, 0.5, 0], ["Cl", "2m", 0.2703, 0, 0.6345], ["Cl", "2n", 0.2535, 0.5, 0.6646], ["Cl", "4o", 0.2465, 0.2778, 0.1591]], "relaxed_in": "r²SCAN+U+rVV10 (U = 1.7 eV on Mn)", "before_relaxation": {"source": "a calculated one from the Alexandria database", "space_group": "P2/m", "cell": {"a": 6.173, "b": 8.088, "c": 6.468, "beta": 90.73}, "sites": [["Pb", "1a", 0, 0, 0], ["Cd", "2l", 0.5, 0.2619, 0.5], ["Mn", "1b", 0, 0.5, 0], ["Cl", "2m", 0.2835, 0, 0.6466], ["Cl", "2n", 0.2669, 0.5, 0.6736], ["Cl", "4o", 0.2289, 0.2802, 0.1668]]}}, "values": {"formation_energy_eV_per_atom": -1.389, "energy_above_hull_meV_per_atom": 44, "band_gap_eV": 3.41, "gap_is_direct": false, "least_direct_gap_eV": 3.42, "density_g_per_cm3": 4.19, "volume_Å3_per_atom": 25.43, "magnetic_order": "antiferromagnetic", "kind_of_order_is_decided_in_this_method": true, "net_moment_μB_per_formula_unit": 0.0, "formation_energy_with_spin_orbit_eV_per_atom": -1.361, "band_gap_with_spin_orbit_eV": 3.39, "dimensions_of_bonding": 3, "is_polar": false, "nearest_neighbours_Å": {"Mn–Cl": 2.52, "Cd–Cl": 2.64, "Pb–Cl": 2.85}, "neighbours": {"Pb": "6 Cl at 2.85 Å [PbCl₆ octahedron, angles 78 to 102°]", "Cd": "6 Cl (4 at 2.64 and 2 at 2.65 Å) [CdCl₆ octahedron, angles 76 to 98°]", "Mn": "6 Cl (4 at 2.52 and 2 at 2.63 Å) [MnCl₆ octahedron]", "Cl1": "2 Cd at 2.65 Å and 1 Pb at 2.85 Å", "Cl2": "1 Mn at 2.63 Å and 2 Cd at 2.64 Å", "Cl3": "1 Mn at 2.52 Å, 1 Cd at 2.64 Å and 1 Pb at 2.85 Å"}, "shortest_distances_of_other_pairs_Å": {"Cd–Cd": 3.82, "Pb–Mn": 4.0}, "lowest_mixture_of_other_formulas": [{"formula": "CdCl2", "space_group": "R-3m", "share_of_atoms": 0.5, "formation_energy_eV_per_atom": -1.354, "structure_is_from": "the Materials Project"}, {"formula": "MnCl2", "space_group": "R-3m", "share_of_atoms": 0.25, "formation_energy_eV_per_atom": -1.635, "structure_is_from": "the Materials Project"}, {"formula": "PbCl2", "space_group": "Pnma", "share_of_atoms": 0.25, "formation_energy_eV_per_atom": -1.389, "structure_is_from": "the Materials Project"}], "energy_above_that_mixture_meV_per_atom": 44}, "notes_on_the_results": {"notes": ["Through its 6 Cl, Pb shares edges with 2 Mn, and corners with 8 Cd. Through its 6 Cl, Cd shares edges with 2 Cd, and corners with 4 Pb and 4 Mn. Through its 6 Cl, Mn shares edges with 2 Pb, and corners with 8 Cd.", "Occupations of the d shells' natural orbitals, out of 1 for each spin, with U = 1.7 eV on Mn: Mn, majority 1.00 × 3, 0.99 × 2 and minority 0.10, 0.08, 0.03, 0.02 × 2."]}, "run_times": {"relaxation_and_ground_state": ["The learned potential PET-OMat, first guess at the structure, which DFT may not use (12 atoms): 10 s on 4 vCPUs (AMD EPYC).", "r²SCAN+U+rVV10 single point, 4 runs (12 atoms, spin-polarised): from 15 s (24 k-points, light settings) to 27 s (36 k-points) on 4 vCPUs (Intel Xeon), summing to 86 s.", "r²SCAN+U+rVV10 single point, 10 runs (spin-polarised): from 7 s (24 atoms, 12 k-points, light settings) to 30 s (24 atoms, 72 k-points) on 16 vCPUs (Intel Xeon), summing to 2.2 min.", "r²SCAN+U+rVV10 relaxation (12 atoms, 36 k-points, spin-polarised, 6 steps): 14 s on 16 vCPUs (Intel Xeon).", "r²SCAN+U+rVV10 single point with band energies, 4 runs (24 atoms, spin-polarised): from 15 s (12 k-points, bands at 12 k-points) to 58 s (72 k-points, bands at 48 k-points) on 16 vCPUs, summing to 2.0 min.", "r²SCAN+U+rVV10+SOC single point with band energies (24 atoms, 12 k-points, bands at 12 k-points): 57 s on 16 vCPUs (Intel Xeon).", "Together these used 93 vCPU-minutes."]}}